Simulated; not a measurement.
{"formula": "PdGeS3", "space_group": "C2/m", "property": "point defect", "of": {"defect": "S vacancy", "site": ["S", "4i", 0.4221, 0, 0.7073]}, "method": {"name": "DD-RSH-CAM supercell at one k-point, with the atoms held where r²SCAN+rVV10 left them after a search in PBEsol, and corrected for its size", "program": "VASP 6.6.1, with our DFT code for the band gap and the permittivities, and pydefect 0.10.1 for the correction", "known_error": "Seven anion vacancies' levels were 0.2 eV from measured ones on average."}, "notes": ["Charges from +2 to −2 were calculated, in a supercell of 50 atoms whose images lie 9.9 Å apart. There, at one mean-value k-point, away from Γ, VASP relaxed 15 defect structures with PBEsol, and then, with r²SCAN+rVV10, the best at each charge that the defect held. A relaxation stops, often at its first step in the second functional, once it is predicted to gain under 4 meV more in the first or 8 meV in the second, and that gain is counted. One that runs out of steps may have up to 50 meV left. The size correction (after Kumagai and Oba) uses a static permittivity of 5.9 to 11.2 by axis. Of three sites it is on the one that is lowest at a charge of +2, by 0.10 and 0.16 eV in PBEsol. Its other charges were started only there, and on another site its levels may differ.", "VASP then ran DD-RSH-CAM on three of the defect's structures and on the perfect cell, with the atoms held. Those are the states that were stable in r²SCAN or might become so, and the hybrid hasn't tested any other charge. The valence-band top is the perfect cell's highest level, moved by r²SCAN's step from its k-point to the true top, and the gap of 2.7 eV is DD-RSH-CAM's by our DFT code. DD-RSH-CAM's share of exact exchange falls from 100% at short range to 14% at long range, which is the inverse of the crystal's electronic permittivity, and is half way between at 0.4 Å. Where a band edge is made of d levels whose shell isn't full, DD-RSH-CAM's gap can be far too wide: by 1 to 3 eV in the monoxides from MnO to NiO (Liu et al., 2020, J. Phys.: Condens. Matter 32, 015502). In our tests it is 0.7 eV too wide in TiO₂, whose shell is empty, and in LiCoO₂, whose cobalt has no moment, it is 6.5 eV where HSE06 gives 4.2.", "Only the nearest neighbours are listed, so longer bonds may be left out.", "The remaining notes are on the crystal's structure and ground state.", "The gap in r²SCAN+rVV10 is typically 20 to 30% too narrow, by our tests."], "caution": "Some of these results are doubtful; see the notes after them.", "values": {"host_band_gap_eV": 2.73, "stable_charges": [0, -1, -2], "transition_levels": [{"charges": "0/-1", "above_valence_band_eV": 2.0, "below_conduction_band_eV": 0.73}, {"charges": "-1/-2", "above_valence_band_eV": 2.51, "below_conduction_band_eV": 0.23}]}, "structure": {"cell": {"a": 14.185, "b": 3.462, "c": 9.102, "beta": 106.76}, "sites": [["Pd", "4i", 0.1137, 0, 0.4724], ["Ge", "4i", 0.4145, 0, 0.1917], ["S", "4i", 0.1289, 0, 0.9679], ["S", "4i", 0.3227, 0, 0.3543], ["S", "4i", 0.4221, 0, 0.7073]], "relaxed_in": "r²SCAN+rVV10", "starting_structure": "a calculated one from the Materials Project"}, "ground_state": {"method": "r²SCAN+rVV10", "program": "our DFT code", "energy_above_hull_meV_per_atom": 0, "magnetic_order": "none"}, "notes_on_the_results": {"notes": ["As the Fermi level rises through the gap, the defect's charge goes from 0 to −1, then −2. (0/−1) lies 2.00 eV above the valence-band top and 0.73 eV below the conduction-band bottom. (−1/−2) lies 2.51 eV above the valence-band top and 0.23 eV below the conduction-band bottom. No positive state was found to be stable in the gap.", "Counting from the valence-band top, the study from r²SCAN+rVV10's energies, in HSE06's gap of 2.2 eV, has (0/−1) at 1.73 eV; (−1/−2) at 2.09 eV. That puts (0/−1) 0.49 eV and (−1/−2) 0.13 eV below HSE06's conduction-band bottom.", "At a charge of 0, its nearest Ge (at first 2.23 Å away) moves about 0.5 Å inwards, and its 2 nearest Pd (at first 2.33 Å away) move about 0.2 Å inwards. At a charge of −1, with one unpaired electron and 65% of the atoms' spin on two Pd, its nearest Ge (at first 2.23 Å away) moves about 0.6 Å inwards, and its 2 nearest Pd (at first 2.33 Å away) move about 0.25 Å inwards. At a charge of −2, one Pd atom nearby moves 1.0 Å towards the site, and then has 1 Ge at 2.33 Å, 2 S at 2.35 to 2.40 Å and 1 Pd at 2.73 Å.", "That near the conduction-band bottom, and at so high a charge, (−1/−2) may not lie in the gap at all, given the error of the correction for the cell's size."]}, "run_times": {"this_property": ["Our DFT code, r²SCAN DFPT permittivity and Born charges with their ground state (10 atoms, 81 k-points, 192-point k-mesh for the density and further k-points of its own for the field's response): 35 s on 16 vCPUs (AMD EPYC).", "Our DFT code, RPA@r²SCAN dielectric matrix at one q-point with its ground state (10 atoms, 3 k-points, 893 empty bands, 150 eV screening cutoff): 16 s on 16 vCPUs (AMD EPYC).", "Our DFT code, DD-RSH-CAM single point (10 atoms, 81 k-points): 1.8 min on 16 vCPUs (AMD EPYC).", "Our DFT code, DD-RSH-CAM's screened stand-in single point with band energies (10 atoms, 81 k-points, bands at 5 k-points): 2.1 min on 16 vCPUs (AMD EPYC).", "Our DFT code, r²SCAN single point, 2 runs (10 atoms): 12 s (60 k-points) and 22 s (225 k-points) on 4 vCPUs (AMD EPYC).", "Our DFT code, r²SCAN single point with band energies (10 atoms, 60 k-points, bands at 104 k-points): 7 s on 16 vCPUs (AMD EPYC).", "Our DFT code, r²SCAN single point with band energies, 3 runs (10 atoms): from 9 s (96 k-points, bands at 4 k-points) to 12 s (60 k-points, bands at 52 k-points) on 4 vCPUs (AMD EPYC), summing to 33 s.", "Our DFT code, HSE06 single point with band energies (10 atoms, 81 k-points, bands at 5 k-points): 1.8 min on 16 vCPUs (AMD EPYC).", "Our DFT code, r²SCAN DFPT Γ-point phonons, permittivity and Born charges with their ground state (10 atoms, 81 k-points, 192-point k-mesh for the density and further k-points of its own for the field's response): 65 s on 16 vCPUs (AMD EPYC).", "pydefect, finite-size charge corrections, 16 runs: 1 to 4 s each on 4 vCPUs, summing to 36 s.", "Its runs, timed or not, include those on the perfect crystal, and the semilocal search for the defect's structures."]}}